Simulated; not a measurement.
{"formula": "V2O3F3", "space_group": "P1", "property": "magnetic ground state among collinear orders", "method": {"name": "r²SCAN+U (U = 1 eV on V)", "program": "dft", "known_error": "On oxides and halides with a U in our tests, it told rightly whether a magnet has a net moment or is an antiferromagnet in 158 of 184, missed measured ordered moments by 0.3 μB on average, and gave an order to 10 of 11 that really have none. Its competing phases and elements may have used one too. Put on one zero, their energies agreed within 0.13 meV per atom in nine of ten, but about one magnetic run in fifty ended in another state."}, "notes": ["The moments are spins alone, and a site's is that within a sphere whose radius is about 0.4 of its atom's shortest bond.", "A label such as V1 counts that element's sites, in the structure's order.", "A U can give moments to a compound with one d electron that really has none, as it does the metal SrVO₃, and VO₂, whose ions really pair."], "caution": "Some of these results are doubtful; see the notes after them.", "structure": {"cell": {"a": 5.115, "b": 5.159, "c": 12.969, "alpha": 90.03, "beta": 90.36, "gamma": 119.58}, "sites": [["V", "1a", 0, 0, 0], ["V", "1a", 0.0187, 0.002, 0.4947], ["V", "1a", 0.3248, 0.6355, 0.8377], ["V", "1a", 0.3983, 0.6667, 0.3248], ["V", "1a", 0.7056, 0.3033, 0.655], ["V", "1a", 0.7373, 0.3437, 0.172], ["O", "1a", 0.0195, 0.4374, 0.2545], ["O", "1a", 0.0618, 0.5898, 0.7571], ["O", "1a", 0.1563, 0.3508, 0.9184], ["O", "1a", 0.3949, 0.1112, 0.5905], ["O", "1a", 0.5962, 0.5869, 0.246], ["O", "1a", 0.7295, 0.9159, 0.4186], ["O", "1a", 0.7409, 0.7885, 0.9186], ["O", "1a", 0.8172, 0.0989, 0.0829], ["O", "1a", 0.9518, 0.2473, 0.5897], ["F", "1a", 0.1527, 0.758, 0.4256], ["F", "1a", 0.3123, 0.9247, 0.9209], ["F", "1a", 0.311, 0.3419, 0.4198], ["F", "1a", 0.4012, 0.2574, 0.0816], ["F", "1a", 0.4422, 0.0114, 0.2521], ["F", "1a", 0.4932, 0.4619, 0.7548], ["F", "1a", 0.6331, 0.03, 0.7586], ["F", "1a", 0.8069, 0.6765, 0.5922], ["F", "1a", 0.985, 0.6836, 0.0815]], "relaxed_in": "r²SCAN+U (U = 1 eV on V)", "starting_structure": "a calculated one from the Materials Project"}, "values": {"magnetic_order": "antiferromagnetic", "kind_of_order_is_decided_in_this_method": true, "net_moment_μB_per_formula_unit": 0.0, "site_moments_μB": {"V1": [0.1, -0.1], "V2": [0.76, -0.76], "V4": [0.72, -0.72], "V5": [0.1, -0.1], "V6": [0.75, -0.75], "O1": [0.14, -0.14], "O5": [0.14, -0.14], "O6": [0.14, -0.14], "O8": [0.07, -0.07], "O9": [0.06, -0.06]}, "list_of_orders": [{"order": "the ground state's order (spins opposed in none of the V2–V4 pairs at 3.52 Å, none of the V4–V6 pairs at 3.55 Å, all at 3.63 Å, all of the V2–V4 pairs at 3.72 Å and none of the V2–V6 pairs at 9.22 Å)", "energy_meV_per_magnetic_atom": -2.5}, {"order": "spins opposed in none of the V2–V4 pairs at 3.52 Å, none of the V4–V6 pairs at 3.55 Å, all at 3.63 Å, all of the V2–V4 pairs at 3.72 Å and all of the V2–V6 pairs at 9.22 Å", "energy_meV_per_magnetic_atom": -2.5}, {"order": "parallel spins", "energy_meV_per_magnetic_atom": 0}, {"order": "spins opposed in all of the V2–V4 pairs at 3.52 Å, all of the V4–V6 pairs at 3.55 Å, all at 3.63 Å, all of the V2–V4 pairs at 3.72 Å and all of the V2–V6 pairs at 9.22 Å", "energy_meV_per_magnetic_atom": 42}]}, "ground_state": {"method": "r²SCAN+U", "program": "dft", "energy_above_hull_meV_per_atom": 11}, "notes_on_the_results": {"notes": ["By their coarse meshes of k-points, the list's energies can be several meV off.", "Another structure of this formula, one built by analogy in space group P-1, is large and not calculated here, and lies about 6 meV per atom below the crystal by learned potentials' estimate. The estimate rests on a structure that a learned potential relaxed, and DFT didn't.", "Spins are parallel out to 3.55 Å, and opposed in all of the V4–V6 pairs at 3.63 Å and in all of the V2–V4 pairs at 3.72 Å. The pairs that O or F bridges at over 140° are V–O–V at 3.53 Å (157 to 161°) and 3.55 Å (159°), all parallel; V–F–V at 3.63 Å (140°) and 3.72 Å (149°), all opposed; and V–F–V at 3.87 Å (156°), all parallel.", "This is the lowest state found from 33 collinear starts. The list's distances and energies, per magnetic atom, are from rougher runs with fewer k-points, on the structure relaxed from parallel spins. With the full k-points, and relaxed only where that promised a gain, this state lies 2.5 meV per magnetic atom below parallel spins. Relaxing this order promised next to no gain, so its structure is the one to which the parallel start relaxed. The list leaves out further states, from 0.0 up. The atoms that count as magnetic here are half of the V.", "The electrons with a U may settle in several states, and this is the lowest that a search found in this cell."]}}